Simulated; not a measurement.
{"step": "CHNC(CH3)NC* + O* → CNC(CH3)NC* + OH*", "face": "Ru(10-15)", "about": "Part of a network of reactions for the thermal atomic layer deposition of Ru on itself. The slab was cut from the crystal at rev-vdW-DF2's lattice (a = 2.711, c = 4.276 Å), and is 7.2 Å thick, with its lowest 50% of atoms held. It has narrow (0001) terraces, between steps of both close-packed sorts. In rev-vdW-DF2's tests of this slab with Cl, CO and an adatom, a finer k-mesh than the energies' moved an energy of adsorption by up to 0.01 eV (0.6%), a wider cell (where the site was the same) by 0.01 eV (0.6%), and more held layers by 0.13 eV (7.0%), where the percentages are of those energies' mean size.", "method": "Plane-wave PAW DFT in our DFT code. rev-vdW-DF2 made the structures and vibrations, from starts that learned potentials proposed, and r²SCAN+rVV10, optB88-vdW and RPBE are single points on those structures. optB88-vdW is close kin to rev-vdW-DF2, so their agreement shows little, and RPBE has no dispersion, so it binds large fragments too weakly. A star marks what is adsorbed. Each fragment is alone in its cell on a clean face, where a film that grows is crowded and rough. Energies are electronic, with no zero-point energy unless they say so. The slab is Ru80, with its lowest 40 atoms held, in a cell of 1.35 nm² by 25 Å, with a dipole correction. Its k-mesh is 2×2 shifted for structures and 3×3 for energies, which are extrapolated from a Gaussian smearing of 0.2 eV. Each energy had a search for lower electronic states. rev-vdW-DF2's also tested for a magnet, and the other methods have spin only where it found one. Wavenumbers are with the slab held still, so by the reduced mass the stretch of a bond to one of its atoms is too low, by up to about half where that atom is much the lighter. Reactants and products are each at their lowest found, and apart, from runs that aren't among those timed here. Atoms count as bonded within 1.22 times the sum of their covalent radii plus 0.1 Å, and hollows of different stacking aren't told apart.", "search": "The learned potential PET-MAD began 18 scans and 40 guesses with the bonds half made, and refined the lowest, which it also tried at 24 other places. Another learned potential climbed from 32 copies of the lowest tops. DFT tried 2 of the lowest paths, and a lower one may exist. Moves between sites and conformers are taken to be faster than the step. One calculator jumped between all these structures, which is the likely cause of any warning on its trajectory's energy.", "known_errors": ["Against 15 barriers of small molecules on Ru, Rh, Ir and NiAl, derived from measurements (three are those of functionals that match molecular beams, one of them RPBE), the mean absolute error was 0.41 eV (46% of the mean size) in rev-vdW-DF2, 0.50 (55%) in r²SCAN+rVV10, 0.35 (39%) in optB88-vdW and 0.16 (18%) in RPBE. On average rev-vdW-DF2 put the 7 from the gas 0.56 eV (77%) too low, the 5 splittings on the surface 0.29 eV (31%) too low and the 3 recombinations 0.28 eV (22%) too high. In rev-vdW-DF2, 29 differences between them of over 0.2 eV (0.87 on average) were 58% off, and 86% had the right sign. So rev-vdW-DF2 missed our pass mark (0.2 eV and 25%, with differences under 50% off and 85% right in sign). RPBE met it. Trends between faces are barely tested. No measured case had a halogen, a precursor or a large ligand, or was on Mo or a silicide.", "A random 162 steps were searched again on PET-MAD alone, about three times as hard and from another seed. In rev-vdW-DF2 its top was over 0.1 eV lower (about 14% of a typical barrier) in 24, and that much higher in 11. Only 10 of the lower ones were converged saddles that lead to the products, and those were at most 0.5 eV lower.", "As a test of the program alone, VASP made r²SCAN+rVV10 single points on the same structures for 1099 steps of smaller fragments without spin. Its barriers differed from our DFT code's by a mean 0.004 eV (0.6% of their mean size), and by at most 0.03."], "outcome": "The top is a saddle that was converged on DFT's forces, with a negative curvature along its mode. DFT relaxations from its two sides gave the structures before and after it. Those could stop at 0.05 eV/Å, so either may be a shelf and no true minimum.", "top_above_the_reactants_eV": {"rev-vdW-DF2": 1.59, "r²SCAN+rVV10": 1.7, "optB88-vdW": 1.58, "RPBE": 1.35, "range": "0.35 eV, 23% of their mean size (0.12 eV without RPBE)"}, "reaction_energy_eV": {"rev-vdW-DF2": -0.06, "r²SCAN+rVV10": -0.07, "optB88-vdW": -0.06, "RPBE": -0.21, "range": "0.15 eV, of values near zero (0.01 eV without RPBE)", "signs": "agree"}, "rates": {"about": "By transition-state theory, at kT/h over the highest in free energy of the top and the two sides, with no tunnelling, diffusion or count of equivalent paths. Where two fragments meet, a constant is per site, and is to be multiplied by both coverages. The adsorbate's atoms vibrate harmonically on a rigid slab, with imaginary modes and those under 50 cm⁻¹ raised to that, which understates the entropy of what is loosely bound.", "°C": [200, 300, 400], "forward": {"rev-vdW-DF2_zero_point_change_to_the_top_eV": -0.16, "rev-vdW-DF2_prefactor_over_the_top_at_300_°C_per_s": "5.6e+13", "log10_rate_constant_per_s": {"rev-vdW-DF2": [-1.6, 1.2, 3.1], "r²SCAN+rVV10": [-2.8, 0.2, 2.3], "optB88-vdW": [-1.4, 1.3, 3.2], "RPBE": [0.9, 3.2, 4.9], "range": [3.7, 3.0, 2.6], "range_without_RPBE": [1.4, 1.1, 0.9]}}, "backward": {"rev-vdW-DF2_zero_point_change_to_the_top_eV": -0.12, "rev-vdW-DF2_prefactor_over_the_top_at_300_°C_per_s": "9.5e+12", "log10_rate_constant_per_s": {"rev-vdW-DF2": [-3.4, -0.5, 1.5], "r²SCAN+rVV10": [-4.7, -1.6, 0.6], "optB88-vdW": [-3.2, -0.4, 1.6], "RPBE": [-2.5, 0.3, 2.2], "range": [2.2, 1.9, 1.6], "range_without_RPBE": [1.5, 1.2, 1.0]}}}, "in_rev-vdW-DF2": {"apart": {"CHNC(CH3)NC*": "C to 3 Ru; N to 1 Ru; C to 1 Ru; N to 2 Ru; C to 2 Ru", "O*": "O to 2 Ru", "CNC(CH3)NC*": "C to 3 Ru (×2); N to 2 Ru (×2); C to 1 Ru", "OH*": "O to 2 Ru"}, "along_the_path": {"before": {"eV_against_the_top_on_the_structures_mesh": -0.73, "parting_C9–H10_Å": 1.17, "forming_H10–O11_Å": 2.36, "bonded": "C to 3 Ru (×2); N to 1 Ru; H to 1 Ru; O to 2 Ru"}, "top": {"eV_against_the_top_on_the_structures_mesh": 0.0, "parting_C9–H10_Å": 1.42, "forming_H10–O11_Å": 1.35, "bonded": "C to 3 Ru (×2); N to 1 Ru; H to 1 Ru; O to 2 Ru"}, "after": {"eV_against_the_top_on_the_structures_mesh": -1.16, "parting_C9–H10_Å": 2.73, "forming_H10–O11_Å": 0.98, "bonded": "C to 3 Ru (×2); N to 1 Ru; O to 2 Ru"}}, "at_the_top": {"bonds_to_the_slab_Å": {"C1–Ru(s)": [2.0, 2.02, 2.09], "N2–Ru(s)": [2.19], "C9–Ru(s)": [2.04, 2.19, 2.23], "H10–Ru(s)": [1.89], "O11–Ru(s)": [1.9, 2.1]}, "own_bonds_Å": {"C1–N2": 1.37, "N2–C3": 1.39, "C3–C4": 1.49, "C3–N8": 1.32, "N8–C9": 1.33}, "bader_charge_e": -1.69, "bader_charges_e": {"C1": -0.0, "N2": -1.12, "C3": 0.97, "C4": 0.03, "N8": -1.16, "C9": 0.04, "O11": -0.87}, "work_function_eV": {"clean": 4.87, "with_it": 4.84}, "d_band_centre_of_the_bonded_atoms_when_clean_eV": -1.45, "largest_move_of_a_slab_atom_Å": 0.15, "wavenumbers_cm-1": "1533i 58 87 143 189 237 248 264 311 327 376 407 483 517 561 576 605 713 727 846 952 997 1165 1191 1246 1350 1389 1415 1428 1478 2883 2995 3058", "structure_Å": "C1 0.00 0.00 -0.04; N2 0.65 0.68 0.95; C3 -0.06 1.34 1.94; C4 0.73 2.04 2.99; H5 1.61 1.45 3.29; H6 1.09 3.01 2.59; H7 0.10 2.25 3.86; N8 -1.38 1.46 1.92; C9 -2.18 1.05 0.93; H10 -3.21 0.26 1.50; O11 -4.24 -0.61 1.46; Ru(s) 0.13 1.43 -1.56; Ru(s) 0.43 -1.36 -1.46; Ru(s) -1.90 -0.22 -0.64; Ru(s) 2.36 1.58 -0.10; Ru(s) -2.26 2.52 -0.69; Ru(s) -4.23 0.96 0.07; Ru(s) -3.91 -1.86 0.08"}}, "run_times": ["a search for a fragment's poses with the learned potential PET-MAD (90 atoms): 888 s on 16 vCPUs (Intel Xeon).", "a search for a step's saddles with the learned potential PET-MAD (91 atoms): 1,159 s on 16 vCPUs (AMD EPYC).", "rev-vdW-DF2 search for a saddle and its ends in our DFT code, with the learned potential PET-MAD choosing the steps, 2 runs (91 atoms): 967 to 1,122 s each on 16 vCPUs (Intel Xeon).", "rev-vdW-DF2 relaxation of a slab in our DFT code (80 atoms): 45 s on 16 vCPUs (AMD EPYC).", "rev-vdW-DF2 single point on a slab in our DFT code, with a search for lower electronic states, 3 runs (80 to 91 atoms): 31 to 1,273 s each on 16 vCPUs (AMD EPYC, Intel Xeon).", "r²SCAN+rVV10 single point on a slab in our DFT code, with a search for lower electronic states, 2 runs (80 to 91 atoms): 170 to 232 s each on 16 vCPUs (AMD EPYC).", "optB88-vdW single point on a slab in our DFT code, with a search for lower electronic states, 2 runs (80 to 91 atoms): 45 to 96 s each on 16 vCPUs (AMD EPYC).", "RPBE single point on a slab in our DFT code, with a search for lower electronic states, 2 runs (80 to 91 atoms): 39 to 124 s each on 16 vCPUs (AMD EPYC, Intel Xeon).", "searches for saddles and their ends with a learned potential, and not DFT (91 atoms): 23 s on one shared H100.", "rev-vdW-DF2 force constants of an adsorbate by finite differences in our DFT code, 2 runs (91 atoms): 741 to 3,316 s each on 16 vCPUs (AMD EPYC, Intel Xeon)."]}